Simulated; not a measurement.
{"formula": "Sr3Rh4Bi4", "space_group": "I-43m", "property": "a calculation that gave no result", "of": {"calculation": "magnetocrystalline anisotropy", "settings": {"functional": "r2SCAN", "self-consistent": false}}, "method": {"name": "magnetocrystalline anisotropy, for the crystal as relaxed in r²SCAN+rVV10", "program": "dft"}, "notes": ["The remaining notes are on the crystal's structure and ground state.", "The magnetic orders were compared without spin–orbit coupling, which is strong on Rh, and can change which is lowest.", "r²SCAN+rVV10 can give a metal moments that are too large, or that the real one lacks, and can choose the wrong order."], "structure": {"cell": {"a": 8.274}, "sites": [["Sr", "6b", 0, 0.5, 0.5], ["Rh", "8c", 0.1262, 0.1262, 0.1262], ["Bi", "8c", 0.3089, 0.3089, 0.3089]], "relaxed_in": "r²SCAN+rVV10", "starting_structure": "a calculated one from the Alexandria database"}, "ground_state": {"method": "r²SCAN+rVV10", "program": "dft", "energy_above_hull_meV_per_atom": 99, "magnetic_order": "ferromagnetic"}, "notes_on_the_results": {"notes": ["No orbital moments are given, since the spins' response to spin–orbit coupling could not be solved. By its cubic symmetry the crystal has no anisotropy of second order.", "The remaining notes are on the crystal's structure and ground state.", "Spin–orbit coupling takes the ground state's density of states at the Fermi level from 0.42 to 0.57 per eV per atom."]}, "run_times": {"this_calculation": ["r²SCAN single point with force-theorem magnetic anisotropy, stopped by an error (11 atoms, 6×6×6 k-mesh, spin-polarised): 36 s on 16 vCPUs (AMD EPYC)."]}}